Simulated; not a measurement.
{"formula": "Fe3S4", "space_group": "P-1", "property": "band gap", "method": {"name": "HSE06, without phonons or spin–orbit coupling", "program": "dft", "known_error": "In our tests HSE06 left no gap in two magnets that are measured to have one of about 1 eV or more."}, "notes": ["The calculation keeps the crystal's symmetry, so it could miss a gap that needs orbitals or charges to order, or atoms to pair.", "The remaining notes are on the crystal's structure and ground state.", "Without a U, r²SCAN can turn an insulating sulfide or selenide with moments into a metal, as r²SCAN did GaV₄S₈ in our tests, though most such metals had no gap in HSE06 either.", "r²SCAN can give a metal moments that are too large, or that the real one lacks, and can choose the wrong order."], "caution": "The crystal's structure or ground state is in some doubt; see the notes after the results.", "structure": {"cell": {"a": 6.275, "b": 6.287, "c": 6.451, "alpha": 94.99, "beta": 90.99, "gamma": 93.75}, "sites": [["Fe", "2i", 0.0453, 0.2178, 0.4005], ["Fe", "2i", 0.1102, 0.4441, 0.8154], ["Fe", "2i", 0.2858, 0.5945, 0.4474], ["S", "2i", 0.1189, 0.855, 0.2847], ["S", "2i", 0.2197, 0.3808, 0.1337], ["S", "2i", 0.2691, 0.7679, 0.7763], ["S", "2i", 0.3565, 0.2796, 0.6122]], "relaxed_in": "r²SCAN", "starting_structure": "a calculated one from the Open Quantum Materials Database"}, "values": {"band_gap_eV": 0.0}, "ground_state": {"method": "r²SCAN", "program": "dft", "energy_above_hull_meV_per_atom": 126, "band_gap_eV": 0.0, "magnetic_order": "ferrimagnetic"}, "notes_on_the_results": {"notes": ["It isn't counted as a half-metal in HSE06: the minority spin has a gap of 0.12 eV, but the Fermi level lies at or beyond its upper edge.", "The remaining notes are on the crystal's structure and ground state.", "The crystal's relaxation began in space group R-3 with 14 atoms in the primitive cell, and didn't keep that symmetry.", "Another structure of this formula, one from the Materials Project in space group Fd-3m, lies 114 meV per atom below the crystal."]}, "run_times": {"this_property": ["HSE06 single point with band energies, 2 runs (14 atoms, 72 k-points, bands at 11 k-points, spin-polarised): 92 to 93 s each on 16 vCPUs (AMD EPYC).", "PBEsol+U single point, 2 runs (14 atoms, 12 k-points, spin-polarised): 9 to 20 s each on 4 vCPUs (Intel Xeon).", "PBEsol+U search for the lowest filling of the orbitals (14 atoms, 12 k-points, spin-polarised, light settings): 2.2 min on 4 vCPUs (Intel Xeon).", "Together these used 60 vCPU-minutes."]}}